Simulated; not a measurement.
{"formula": "CaAl2Si2O7(OH)2·H2O", "space_group": "Cmcm", "property": "relaxed structure and ground state", "method": {"name": "MS2", "program": "VASP 6.6.1", "in_general": "The crystal is relaxed with density functional theory in VASP, a plane-wave PAW code, using MS2, a meta-GGA functional, with spin. DFT starts from a learned potential's guess (PET-MAD or PET-OMat) where that lies near the starting structure, and from the starting structure too where the guess goes far. A few collinear magnetic orders are tried wherever a moment survives, and the relaxation keeps the starting symmetry unless such an order lowers it. All this is at 0 K, for perfectly ordered crystals, without zero-point energy, spin–orbit coupling, a Hubbard U or long-range dispersion forces. VASP gives the energies, forces and stresses, and our own optimiser moves the atoms and the cell, with the stress corrected for the finite cutoff. In our tests, runs on one structure settled in states up to 0.17 eV per atom apart, and volumes were up to 8% too small."}, "structure": {"cell": {"a": 5.833, "b": 8.817, "c": 13.123}, "sites": [["Ca", "4c", 0, 0.1654, 0.25], ["Al", "8d", 0.25, 0.25, 0], ["H", "8f", 0, 0.0351, 0.5638], ["H", "8f", 0, 0.1664, 0.6887], ["Si", "8f", 0, 0.4821, 0.6325], ["O", "4c", 0, 0.45, 0.25], ["O", "4c", 0, 0.8954, 0.25], ["O", "8f", 0, 0.1432, 0.5518], ["O", "8f", 0, 0.36, 0.0651], ["O", "16h", 0.2297, 0.3818, 0.6154]], "relaxed_in": "MS2", "starting_structure": "a measured one from the Crystallography Open Database", "before_relaxation": {"space_group": "Cmcm", "cell": {"a": 5.85, "b": 8.79, "c": 13.122}, "sites": [["Ca", "4c", 0, 0.1667, 0.25], ["Al", "8d", 0.25, 0.25, 0], ["H", "8f", 0, 0.0383, 0.561], ["H", "8f", 0, 0.1623, 0.6886], ["Si", "8f", 0, 0.4807, 0.6328], ["O", "4c", 0, 0.4504, 0.25], ["O", "4c", 0, 0.8899, 0.25], ["O", "8f", 0, 0.1382, 0.5477], ["O", "8f", 0, 0.3629, 0.0648], ["O", "16h", 0.2273, 0.3785, 0.617]]}}, "values": {"volume_Å3_per_atom": 8.88, "density_g_per_cm3": 3.09, "formation_energy_eV_per_atom": -2.416, "band_gap_eV": 5.75, "least_direct_gap_eV": 5.75, "magnetic_order": "none"}, "measured": ["Measured at 295 K: a = 5.850 Å, b = 8.790 Å and c = 13.122 Å (Kolesov et al., European Journal of Mineralogy, 2007; COD 9010839). The relaxed volume is the same. In the measured cell, the relaxed fractional coordinates put every atom within 0.07 Å of its measured place."], "notes_on_the_results": {"notes": ["Relaxed CaAl₂Si₂O₇(OH)₂·H₂O: space group Cmcm, 38 atoms in the primitive cell, 8.88 Å³ per atom, 3.09 g/cm³", "Neighbours: Ca has 8 O (6 at 2.38 to 2.51 and 2 at 2.97 Å) [4 more O at 3.48 to 3.55 Å]. Al has 6 O (2 at 1.86, 2 at 1.91 and 2 at 1.95 Å) [AlO₆ octahedron, angles 80 to 100°]. H1 has 1 O at 0.97 Å, and faces 1 O at 2.18 Å (O–H···O 127°). H2 has 1 O at 0.97 Å, and faces 1 O at 1.81 Å (O–H···O 139°). Si has 4 O (2 at 1.62 and 2 at 1.65 Å) [SiO₄ tetrahedron, angles 101 to 113°]. O1 has 2 Si at 1.65 Å (138° apart) and 1 Ca at 2.51 Å. O2 has 2 H at 0.97 Å (112° apart) and 1 Ca at 2.38 Å. O3 has 1 H at 0.97 Å and 2 Al at 1.86 Å (Al–O–Al 103°). O4 has 1 Si at 1.65 Å, 2 Al at 1.95 Å and 1 Ca at 2.97 Å. O5 has 1 Si at 1.62 Å, 1 Al at 1.91 Å (Si–O–Al 119°) and 1 Ca at 2.40 Å. The shortest Al–Al distance is 2.92 Å, Al–Si 3.06 Å, Si–Si 3.08 Å, Ca–Si 3.47 Å and Ca–Al 3.67 Å.", "Formation energy: −2.416 eV per atom, from fcc Ca (space group Fm-3m), fcc Al (space group Fm-3m), H₂ molecules, Si (space group Fd-3m) and O₂ molecules.", "Magnetism: no moments survive from a start with parallel spins.", "Band gap (MS2): 5.75 eV, direct, at Γ."]}, "run_times": {"this_calculation": ["The learned potential PET-MAD, first guess at the structure, which DFT may not use (38 atoms): 12 s on 4 vCPUs (Intel Xeon).", "VASP, MS2 single point (38 atoms, 16 k-points, spin-polarised, light settings): 13 min on 4 vCPUs (AMD EPYC).", "VASP, MS2 single point (38 atoms, 64 k-points): 4.6 min on 16 vCPUs (AMD EPYC).", "The learned potential PET-OMat, finite-difference Hessian to precondition DFT's relaxation (38 atoms): 11 s on 4 vCPUs (Intel Xeon).", "VASP, MS2 relaxation (38 atoms, 16 k-points, 3 steps): 6.0 min on 16 vCPUs (AMD EPYC).", "VASP, MS2 single point with band energies (38 atoms, 30 k-points, bands at 62 k-points): 21 min on 16 vCPUs (Intel Xeon).", "Together these used 9.2 vCPU-hours."]}}